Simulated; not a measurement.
{"formula": "SrInAs", "space_group": "Pnma", "property": "Seebeck coefficient against doping and temperature", "of": {"carriers": "electrons"}, "method": {"name": "Boltzmann equation at a constant relaxation time, on HSE06's bands with spin–orbit coupling, as our own script fitted them to its levels and r²SCAN's", "program": "The DFT code and BoltzTraP2 26.3.1", "known_error": "In our tests on five undoped semimetals at 300 K, it had the wrong sign in two, and missed the measured coefficients by 8 to 79 μV/K, while it gave another, Fe₂VAl, a false gap of about 1 eV. In later tests with the DFT code on ScAs and WSi₂, whose bands overlap by over 1 eV, it had the right signs, and missed their small coefficients by up to 7 μV/K. Our only test on a doped crystal whose bands overlap by over 0.1 eV in r²SCAN was Cu₃SbSe₄, which is really a semiconductor, and there it missed measured coefficients by up to 370 μV/K. Our checks add no k-points between the lines that a note describes, so a value can occasionally be off by several times what they show, above all where many bands cross near an edge, as in a supercell."}, "notes": ["Each mass is that of one parabolic band with as many electrons and the same conductivity or Seebeck coefficient. Those are of the electrons alone, and count the undoped crystal's own among them.", "The values without an axis are for grains of all orientations side by side.", "While one sign of carrier conducts, the coefficient depends on how the relaxation time changes with energy, and not on its length. The second set of values has scattering in proportion to the density of states, which in doped crystals missed measurements by more, nearly always falling short, and sometimes had the wrong sign. Among undoped semimetals it had the measured sign in CoSi, NbP, NbAs, TaAs and ScAs, but on r²SCAN's bands not in Fe₂VAl.", "Doping only moves the Fermi level in the static crystal's bands, which is crude at 10²¹ per cm³. Phonon drag and polarons are left out, and whether the crystal can be so doped or so heated isn't calculated."], "caution": "Some of these results are doubtful; see the notes after them.", "structure": {"cell": {"a": 7.636, "b": 4.829, "c": 9.417}, "sites": [["Sr", "4c", 0.134, 0.25, 0.1635], ["In", "4c", 0.4894, 0.25, 0.9233], ["As", "4c", 0.1481, 0.25, 0.8291]], "relaxed_in": "r²SCAN+rVV10", "starting_structure": "a calculated one from the Alexandria database"}, "values": {"net_doping_per_cm3": [1e+18, 1e+19, 1e+20, 1e+21], "seebeck_coefficient_microvolt_per_K": {"300 K": [-6, -7, -12, -24], "600 K": [-3, -4, -15, -45], "900 K": [0, -1, -12, -59]}, "seebeck_coefficient_with_scattering_by_density_of_states_microvolt_per_K": {"300 K": [5, 4, -4, 1], "600 K": [32, 31, 22, -1], "900 K": [55, 55, 47, 6]}, "seebeck_coefficient_by_axis_microvolt_per_K": {"a": {"300 K": [-40, -40, -40, -22], "600 K": [-64, -65, -68, -47], "900 K": [-76, -77, -81, -68]}, "b": {"300 K": [28, 28, 27, -28], "600 K": [55, 54, 48, -41], "900 K": [68, 67, 61, -36]}, "c": {"300 K": [null, null, null, -23], "600 K": [null, null, null, -47], "900 K": [-88, -89, -92, -69]}}, "conductivity_over_relaxation_time_1e18_per_ohm_m_s": {"300 K": [32, 32, 33, 63], "600 K": [36, 36, 37, 62], "900 K": [41, 41, 42, 62]}, "conductivity_over_relaxation_time_by_axis_1e18_per_ohm_m_s": {"a": {"300 K": [18, 18, 21, 55], "600 K": [20, 20, 22, 52], "900 K": [22, 22, 24, 50]}, "b": {"300 K": [53, 52, 47, 45], "600 K": [59, 58, 53, 50], "900 K": [69, 68, 63, 56]}, "c": {"300 K": [null, null, null, 88], "600 K": [null, null, null, 84], "900 K": [33, 34, 37, 80]}}, "undoped_seebeck_coefficient_microvolt_per_K": {"300 K": -6, "600 K": -3, "900 K": 1}, "undoped_seebeck_coefficient_with_scattering_by_density_of_states_microvolt_per_K": {"300 K": 5, "600 K": 32, "900 K": 55}, "undoped_seebeck_coefficient_by_axis_microvolt_per_K": {"a": {"300 K": -40, "600 K": -64, "900 K": -76}, "b": {"300 K": 28, "600 K": 55, "900 K": 68}, "c": {"300 K": null, "600 K": null, "900 K": -88}}, "undoped_conductivity_over_relaxation_time_1e18_per_ohm_m_s": {"300 K": 32, "600 K": 36, "900 K": 41}, "undoped_conductivity_over_relaxation_time_by_axis_1e18_per_ohm_m_s": {"a": {"300 K": 18, "600 K": 20, "900 K": 22}, "b": {"300 K": 53, "600 K": 59, "900 K": 69}, "c": {"300 K": null, "600 K": null, "900 K": 33}}, "undoped_carriers_of_each_sign_per_cm3": {"300 K": 1.3e+20, "600 K": 1.7e+20, "900 K": 2.2e+20}, "fermi_level_above_the_conduction_band_bottom_eV": {"300 K": [0.07, 0.07, 0.1, 0.29], "600 K": [0.06, 0.07, 0.09, 0.28], "900 K": [0.05, 0.06, 0.08, 0.27]}, "conductivity_mass_in_electron_masses": {"300 K": [0.27, 0.27, 0.29, 0.45], "600 K": [0.31, 0.31, 0.33, 0.47], "900 K": [0.37, 0.37, 0.38, 0.5]}, "seebeck_mass_in_electron_masses": {"300 K": [0.92, 0.91, 0.89, 0.86], "600 K": [0.91, 0.91, 0.91, 0.93], "900 K": [0.93, 0.93, 0.93, 0.98]}, "highest_power_factor_over_relaxation_time_1e10_W_per_m_K2_s": {"300 K": null, "600 K": 13, "900 K": 21}, "doping_at_that_power_factor_per_cm3": {"300 K": null, "600 K": 1e+21, "900 K": 1e+21}, "seebeck_coefficient_at_that_power_factor_microvolt_per_K": {"300 K": null, "600 K": -45, "900 K": -59}, "overlap_of_these_bands_eV": 0.26}, "ground_state": {"method": "r²SCAN+rVV10", "program": "dft", "energy_above_hull_meV_per_atom": 13, "magnetic_order": "none"}, "notes_on_the_results": {"notes": ["The bands are r²SCAN's, corrected by a fit to HSE06's own levels at 62 k-points. Near the edges the fit misses a point that is left out of it by about 24 meV, on average.", "The bands have an overlap of 0.26 eV, against an overlap of 0.29 eV in r²SCAN with spin–orbit coupling. A narrow gap or an overlap can change much with the method, and these results with it. HSE06 was made self-consistent on a thin k-mesh, which can widen a narrow gap by about 0.05 eV.", "Within 0.3 eV of their bottom, the conduction bands have minima at a point near k = (0.35, 0.05, 0.4) (4 valleys), at a point near k = (0, 0, 0.33) (2 valleys, 0.16 eV higher) and at Γ (one valley, 0.16 eV higher). Here k is in the reciprocal axes of the conventional cell. Valleys with a barrier of under 15 meV between them count as one. Where two bands cross, the interpolation can make the crossing look like a valley.", "The sums count the calculated bands' states within 1.2 eV of the band edges, with BoltzTraP2's limit on the Fermi function's argument (fd._FD_XMAX) set to 60. For the second set, our script finds the mean squared velocity at each energy in bins of 0.005 meV, on up to eight randomly shifted k-meshes.", "BoltzTraP2 interpolated the bands from 1,657 k-points that symmetry leaves distinct, and misses further points near the edges by about 2 meV. The crystal's lattice planes lie up to 9.4 Å apart, so each k-point near a band edge was put on a line of 12 across the zone, at right angles to those planes. As a check, the sums were repeated with lines of half as many, and with a Fourier series that is smoother from one line to the next, and on a coarser mesh of the interpolated bands, each time with other random shifts. That changes the given tables of Seebeck coefficients and conductivities by 5% or less, with a coefficient's size taken as at least 86 μV/K and at most 500. Any that it changes by over 5%, or doesn't give, is null, as is an axis's coefficient wherever its conductivity is. So is any mass or power factor that rests on one, or itself changes by over 10%, or whose best doping isn't settled.", "If the real crystal has a gap, even HSE06 may leave it too narrow or closed, since the structure was relaxed without one, which can move the bonds that set it.", "The undoped crystal's own electrons and holes change the coefficient by 10 μV/K or more up to 10²⁰ per cm³ at 300 K, up to 10²⁰ at 600 K and up to 10²¹ at 900 K, and the second set's often at heavier doping and lower temperature too. Those values hang on the overlap, and on giving electrons and holes the same relaxation time.", "The undoped values hang on the overlap, and the coefficient above all on the assumption that electrons and holes have the same relaxation time. At 300 and 600 K the two sets disagree even in its sign, so the bands alone don't settle it.", "The highest power factor is sought among the dopings of 10¹⁷ to 10²¹ per cm³ that give the coefficient the carriers' own sign, and leave the Fermi level within 0.5 eV of the overlap. At 600 and 900 K it is still rising at one of those limits. At 600 and 900 K its coefficient is under 100 μV/K in size, so the carriers' own conduction of heat would leave a poor thermoelectric."]}, "run_times": {"this_property": ["r²SCAN single point, 2 runs (12 atoms): 11 s (45 k-points) and 29 s (240 k-points) on 4 vCPUs (AMD EPYC).", "r²SCAN single point with band energies, 2 runs (12 atoms, 144 k-points): 21 s (bands at 137 k-points) and 38 s (bands at 398 k-points) on 16 vCPUs (AMD EPYC).", "r²SCAN single point with band energies, 2 runs (12 atoms, 144 k-points): 23 s (bands at 21 k-points) and 28 s (bands at 15 k-points) on 4 vCPUs (AMD EPYC).", "r²SCAN+SOC single point with band energies, 13 runs (12 atoms, 144 k-points): from 20 s (bands at 8 k-points) to 70 s (bands at 67 k-points) on 16 vCPUs, summing to 9.3 min.", "Gaussian-process model of a hybrid's correction to the bands, 5 runs: 2 to 3 s each on 4 vCPUs (Intel Xeon), summing to 13 s.", "HSE06+SOC single point with band energies, 5 runs (12 atoms, 18 k-points, light settings): from 51 s (bands at 9 k-points) to 1.8 min (bands at 12 k-points) on 32 vCPUs, summing to 6.4 min.", "r²SCAN+SOC single point with band energies, 11 runs (12 atoms, 144 k-points): from 60 s to 5.1 min (both of those: bands at 94 k-points) on 16 vCPUs (Intel Xeon), summing to 17 min.", "BoltzTraP2, band interpolation and Boltzmann transport, 4 runs (12 atoms, 8 bands): from 10 s to 27 s (both of those: 1,657 irreducible k-points) on 4 vCPUs (AMD EPYC), summing to 68 s.", "BoltzTraP2, band interpolation and search for valleys (12 atoms, 8 bands, 633 irreducible k-points): 5 s on 4 vCPUs (AMD EPYC).", "Together these used 11 vCPU-hours."]}}